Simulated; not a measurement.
{"formula": "LaBi", "space_group": "Fm-3m", "property": "surface energy and work function", "of": {"face": "(1 1 0)", "termination": "half a plane of LaBi, with LaBi at 2.34 Å beneath it as cut"}, "method": {"name": "r²SCAN+rVV10 on a slab", "program": "dft", "known_error": "In our r²SCAN tests, work functions were 0.2 eV too low on average and up to 0.7 (37 faces of 16 crystals), and five elements' mean surface energies within 21% of measurement; compounds' are untested."}, "notes": ["The surface stress is rough: in our test on one face of a metal, it went from 0.8 to 1.9 N/m with the mesh and the thickness.", "The cut leaves half of one plane on each side, and a face that ends in a whole plane can have very different values.", "The cut breaks 12.9 La–Bi (3.31 Å) bonds per nm², for the two new faces together.", "The slab is bare and stoichiometric. A learned potential (PET-OMat) chose its cut and starting positions, from which r²SCAN+rVV10 relaxed it. A reconstruction may have been missed, and no other thickness was tried.", "The values leave out spin–orbit coupling."], "structure": {"cell": {"a": 6.626}, "sites": [["La", "4a", 0, 0, 0], ["Bi", "4b", 0.5, 0.5, 0.5]], "relaxed_in": "r²SCAN+rVV10", "starting_structure": "a calculated one from the Materials Project", "slab": {"atoms": 28, "thickness_A": 16.4, "surface_cell": {"a": 6.63, "b": 9.37, "gamma": 90.0}}}, "values": {"surface_energy_J_per_m2": 0.93, "work_function_eV": 3.75, "tensile_surface_stress_averaged_over_directions_N_per_m": 0.5, "outer_atoms_move_out_from_slab_middle_A": {"La": -0.24, "Bi": -0.03}}, "ground_state": {"method": "r²SCAN+rVV10", "program": "dft", "energy_above_hull_meV_per_atom": 0, "magnetic_order": "none"}, "notes_on_the_results": {"notes": ["The slab has a gap of 0.17 eV, at whose middle the Fermi level is taken.", "Another cut of this face gives 1.1 J/m².", "The remaining notes are on the crystal's structure and ground state.", "Spin–orbit coupling takes the ground state's density of states at the Fermi level from 0.08 to 0.16 per eV per atom."]}, "run_times": {"this_property": ["The learned potential PET-OMat, first guess at the structure, which DFT may not use (2 atoms): 8 s on 4 vCPUs (AMD EPYC).", "The learned potential PET-OMat, screening and relaxations of candidate slabs, 3 runs (at most 112 atoms): from 23 s to 34 s (both of those: 1 face) on 16 vCPUs, summing to 85 s.", "r²SCAN+rVV10 relaxation in a fixed cell, 5 runs (cell with vacuum): from 12 s (10 atoms, 64 k-points, 4 steps) to 51 s (28 atoms, 24 k-points, 4 steps) on 16 vCPUs (AMD EPYC), summing to 2.4 min.", "r²SCAN+rVV10 single point, 5 runs: from 33 s (2 atoms, 2,880 k-points) to 79 s (4 atoms, 1,512 k-points) on 4 vCPUs (AMD EPYC), summing to 4.1 min.", "r²SCAN+rVV10 single point, 4 runs (cell with vacuum): from 21 s (14 atoms, 108 k-points) to 58 s (28 atoms, 54 k-points) on 16 vCPUs (AMD EPYC), summing to 2.2 min.", "r²SCAN+rVV10 single point with band energies, 2 runs (cell with vacuum): 41 s (16 atoms, 84 k-points, bands at 22 k-points) and 78 s (28 atoms, 54 k-points, bands at 14 k-points) on 16 vCPUs (AMD EPYC).", "Together these used 2.4 vCPU-hours.", "These runs were for 5 cuts of its faces together."]}}